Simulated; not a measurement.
{"material": "amorphous Si₆₀Na₃₃B₇ oxide", "nominal_atomic_percent": {"B": 2.83, "Na": 13.36, "O": 59.51, "Si": 24.29}, "how_its_cells_were_made": "The learned potential PET-MAD-S 1.6 cooled 6 melts of about 99 atoms (starting temperature 3900 to 4300 K) at 110 to 120 K/ps, with its pressure corrected to DFT's, to 45% of their starting temperature, and then to 300 K in a few ps. VASP, in r²SCAN+rVV10 without spin, then relaxed each glass's atoms and volume at 0 K. Springs kept the hot anions from pairing. So fast a quench leaves more disorder than a real glass has, and the composition may really crystallise or unmix.", "caution": "Some of these results are doubtful; see the notes after them.", "cells": 6, "density": {"method": "The volume that VASP's r²SCAN+rVV10 gave after the learned potential's quench.", "known_error": "It was 4% from the measured density (root mean square) in 45 oxide glasses and dense films.", "g_per_cm3": 2.36}, "thermal_conductivity": {"method": "Calculated by the harmonic theory of Allen and Feldman, in r²SCAN+rVV10 without spin, by our plane-wave PAW DFT code. That relaxed each cell's atoms again at its volume, to 0.003 eV/Å, and found its force constants by perturbation theory, at 500 eV and Γ. They were interpolated to 4×4×4 wavevectors, with the long-ranged forces of the Born charges. A mode's diffusivity sums its couplings to the others by the heat flux, and we gave that sum's delta function a Gaussian's standard deviation of 1.3 to 1.4 meV, which is four spacings of the lower half of the modes. The modes have Bose–Einstein statistics, and the structure is frozen at every temperature. Anharmonicity, the long free paths of sound waves, any electrons' heat and a film's interfaces are left out.", "known_error": "It usually reads low, and it failed its check on films. For about 55 bulk oxide glasses at room temperature, it gave a median 0.8 of the measured value, and 0.65 to 1.1 for eight in ten. About a quarter of those were measured as diffusivities, which we multiplied by our own heat capacities. For 19 oxide and nitride films the median was 0.8 too, but that range was 0.5 to 1.6, and it predicted the changes between one laboratory's films no better than assuming none. In–Zn and In–Ga–Zn oxides read 0.45 to 0.75, and no oxide of Hf or Zr could be checked. Other temperatures are nearly unchecked, and the cold values can be much lower still, as Si₃N₄'s was at 100 K.", "numerical_tests": "In tests on three to fourteen oxide cells each, other k-points, a higher cutoff or HSE06 moved the value at 300 K by under 2%. Twice the atoms moved Al₂O₃'s by 2%, and SiO₂'s by −1 ± 8%. VASP's force constants, with our own sum, agreed within 3% in two cells.", "cautions": ["Some of these results are doubtful; see the notes after them."], "at_300_k_w_per_m_k": 0.791, "its_standard_error_over_the_cells": 0.03, "by_cell_at_300_k_w_per_m_k": {"1": 0.786, "2": 0.844, "3": 0.898, "4": 0.717, "5": 0.712, "6": 0.789}, "thermal_diffusivity_at_300_k_mm2_per_s": 0.414, "by_temperature_w_per_m_k": {"100 K": 0.432, "150 K": 0.574, "200 K": 0.671, "250 K": 0.739, "300 K": 0.791, "400 K": 0.863, "500 K": 0.908, "600 K": 0.938}, "notes_on_the_results": {"cautions": ["In cells 1 and 2, some interpolated modes away from Γ are imaginary, and are left out."]}}, "minimum_thermal_conductivity": {"method": "Cahill and Pohl's formula, for comparison, with the speeds of sound from Voigt's averages of VASP's r²SCAN+rVV10 elastic constants. For those a learned potential proposed how the ions follow a strain.", "known_error": "For about 75 oxides and nitrides, the value at 300 K was a median 1.0 times the measured one, and 0.7 to 1.6 for eight in ten. Such cells' Young's moduli average about a fifth under the measured ones, so the speeds are probably a tenth low.", "longitudinal_and_transverse_speeds_km_per_s": [4.99, 2.92], "at_300_k_w_per_m_k": 0.94, "at_high_temperature_w_per_m_k": 1.0}, "thermodynamics": {"method": "Our harmonic sums over the same r²SCAN+rVV10 modes of our DFT code, at constant volume.", "known_error": "They weren't checked against measurements. They leave out anharmonicity, expansion, the glass transition and the configurational entropy.", "heat_capacity_j_per_g_k": {"100 K": 0.338, "150 K": 0.497, "200 K": 0.623, "250 K": 0.725, "300 K": 0.81, "400 K": 0.936, "500 K": 1.02, "600 K": 1.08}, "vibrational_entropy_at_300_k_j_per_k_and_mole_of_atoms": 17.0, "zero_point_energy_mev_per_atom": 94.2}, "vibrations": {"method": "Our sums over the same harmonic r²SCAN+rVV10 modes and Allen–Feldman diffusivities of our DFT code, with the cells pooled. A participation ratio is 1 where all atoms share a mode's energy equally.", "known_error": "They weren't checked against measurements. In four cells of various glasses, VASP's wavenumbers agreed within about 5 cm⁻¹ (root mean square). So small a cell describes the lowest band poorly, and overstates a localised mode's participation ratio.", "columns": ["per cent of the modes", "their mean diffusivity in mm²/s", "per cent of the conductivity at 300 K", "their mean participation ratio at Γ", "per cent of the infrared intensity at Γ, by the Born charges of every cell"], "by_wavenumber_per_cm": {"0 to 100": [8.7, 0.694, 22.5, 0.31, 0.6], "100 to 200": [15.5, 0.534, 29.8, 0.34, 1.8], "200 to 300": [13.3, 0.427, 19.0, 0.38, 2.3], "300 to 400": [11.9, 0.334, 11.9, 0.42, 4.0], "400 to 500": [10.9, 0.286, 8.2, 0.42, 9.6], "500 to 600": [5.3, 0.184, 2.2, 0.31, 3.2], "600 to 700": [4.9, 0.235, 2.0, 0.3, 2.9], "700 to 800": [6.2, 0.229, 2.0, 0.24, 5.9], "800 to 900": [3.3, 0.084, 0.3, 0.15, 4.0], "900 to 1000": [4.0, 0.077, 0.2, 0.11, 17.4], "1000 to 1100": [7.9, 0.204, 1.0, 0.21, 28.8], "1100 to 1200": [6.1, 0.251, 0.7, 0.19, 12.8], "1200 to 1300": [0.9, 0.167, 0.1, 0.06, 1.8], "1300 to 1400": [0.4, 0.041, 0.0, 0.03, 1.7], "1400 to 1500": [0.5, 0.041, 0.0, 0.02, 2.1], "1500 to 1600": [0.2, 0.034, 0.0, 0.02, 0.9], "2000 to 2100": [0.1, 0.007, 0.0, 0.02, 0.2]}}, "dielectric_response": {"method": "Perturbation theory in r²SCAN+rVV10 by our DFT code, on a shifted 2×2×2 mesh, with the ions' part from the harmonic modes at Γ. One soft mode can dominate that part in a cell, so these are medians over every cell.", "known_error": "These weren't themselves checked against measurements. In 356 oxide cells both constants were a median 2% above those of a method in VASP, whose static constant erred by about 25% against measured oxides. That one was 1.6 to 1.8 times too high for five of nine films with much La or Zr, and only 0.4 to 0.6 of the four highest measured constants, those of Nb₂O₅, SrTa₂O₆, LaLuO₃ and a bismuth borate.", "electronic_dielectric_constant": 2.22, "static_dielectric_constant": 5.72, "mean_born_charges_e": {"B": 2.03, "Na": 1.07, "O": -1.59, "Si": 3.07}}, "notes_on_the_results": {"caution": ["In these cells, as last relaxed in r²SCAN+rVV10 by our DFT code, boron has only two neighbours within 2 Å at 1 of 17 sites. The learned potential's fast quench often leaves such atoms, which a real glass needn't have. In r²SCAN+rVV10, cells with them typically have a harmonic mode at 1,800 to 2,100 cm⁻¹, which cells without them lack."]}, "run_times": ["r²SCAN+rVV10 relaxation, perturbation theory with a field and Allen–Feldman sums in our DFT code, 6 runs (99 to 101 atoms): 390 to 430 s each on 16 vCPUs (AMD EPYC)."]}